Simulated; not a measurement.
{"formula": "Tl2Hg3Se4", "space_group": "C2/c", "property": "relaxed structure and ground state", "method": {"name": "r²SCAN", "program": "VASP 6.6.1", "in_general": "The crystal is relaxed with density functional theory in VASP, a plane-wave PAW code, using r²SCAN, a meta-GGA functional, with spin. DFT starts from a learned potential's guess (PET-MAD or PET-OMat) where that lies near the starting structure, and from the starting structure too where the guess goes far. A few collinear magnetic orders are tried wherever a moment survives, and the relaxation keeps the starting symmetry unless such an order lowers it. All this is at 0 K, for perfectly ordered crystals, without zero-point energy, spin–orbit coupling, a Hubbard U or long-range dispersion forces. VASP gives the energies, forces and stresses, and our own optimiser moves the atoms and the cell, with the stress corrected for the finite cutoff.", "caveats": ["Spin–orbit coupling, which is left out, may narrow this gap. In our tests on 202 insulators with thallium, pooled over methods from PBE and r²SCAN to hybrids and G₀W₀, it took 0.15 eV off the gap in the median, and up to 1.0."]}, "structure": {"cell": {"a": 12.269, "b": 6.964, "c": 13.664, "beta": 115.64}, "sites": [["Tl", "8f", 0.1745, 0.0853, 0.053], ["Hg", "4e", 0, 0.1302, 0.25], ["Hg", "8f", 0.0553, 0.3833, 0.652], ["Se", "8f", 0.0928, 0.3528, 0.429], ["Se", "8f", 0.1794, 0.1066, 0.7564]], "relaxed_in": "r²SCAN", "starting_structure": "a measured one from the Crystallography Open Database", "before_relaxation": {"space_group": "C2/c", "cell": {"a": 11.977, "b": 6.926, "c": 13.203, "beta": 116.36}, "sites": [["Tl", "8f", 0.1648, 0.0865, 0.0456], ["Hg", "4e", 0, 0.1338, 0.25], ["Hg", "8f", 0.0625, 0.3835, 0.6529], ["Se", "8f", 0.0972, 0.3621, 0.4309], ["Se", "8f", 0.1828, 0.1018, 0.7631]]}}, "values": {"volume_Å3_per_atom": 29.24, "density_g_per_cm3": 8.37, "formation_energy_eV_per_atom": -0.346, "cohesive_energy_eV_per_atom": 2.08, "band_gap_eV": 1.48, "least_direct_gap_eV": 1.61, "magnetic_order": "none"}, "measured": ["Measured at an unlisted temperature: a = 11.977 Å, b = 6.926 Å, c = 13.203 Å and β = 116.36° (Johnsen et al., Chemistry of Materials, 2011; COD 4000818). The relaxed volume is 7.2% larger. In the measured cell, the relaxed fractional coordinates put every atom within 0.12 Å of its measured place."], "notes_on_the_results": {"notes": ["Relaxed Tl₂Hg₃Se₄: space group C2/c, 18 atoms in the primitive cell, 29.24 Å³ per atom, 8.37 g/cm³", "Neighbours: Tl has 4 Se at 3.06 to 3.42 Å, 1 Tl at 3.62 Å and 1 Hg at 3.64 Å [TlSe₄, all to one side, with angles of 69 to 158°; 1 more Se at 3.87 Å]. Hg1 has 4 Se (2 at 2.70 and 2 at 2.72 Å) [HgSe₄ tetrahedron, angles 105 to 113°]. Hg2 has 4 Se (2 at 2.48 to 2.49 and 2 at 3.28 to 3.32 Å, the nearest two 168° apart), 1 Hg at 3.49 Å and 1 Tl at 3.64 Å [HgSe₄, with angles of 83 to 168°]. Se1 has 3 Hg (1 at 2.48, 1 at 2.70 and 1 at 3.28 Å, the nearest two 95° apart) and 2 Tl at 3.20 and 3.42 Å. Se2 has 3 Hg (1 at 2.49, 1 at 2.72 and 1 at 3.32 Å, the nearest two 100° apart) and 2 Tl at 3.06 and 3.25 Å.", "Formation energy: −0.346 eV per atom, from hcp Tl (space group P6_3/mmc), solid Hg (space group R-3m) and trigonal Se (space group P3_121).", "Magnetism: no moments survive from a start with parallel spins.", "Band gap (r²SCAN): 1.48 eV, indirect, from a point near k = (0.58, 0.46, −0.13) to Γ. The least direct gap is 1.61 eV, at Γ. Spin–orbit coupling, which is left out, may narrow this gap. In our tests on 202 insulators with thallium, pooled over methods from PBE and r²SCAN to hybrids and G₀W₀, it took 0.15 eV off the gap in the median, and up to 1.0. Here k is in the reciprocal axes of the conventional cell."]}, "run_times": {"this_calculation": ["VASP, r²SCAN single point (18 atoms, 15 k-points, spin-polarised, light settings): 4.9 min on 16 vCPUs (AMD EPYC).", "The learned potential PET-OMat, finite-difference Hessian to precondition DFT's relaxation, 2 runs (18 atoms): 9 to 10 s each on 4 vCPUs.", "VASP, r²SCAN relaxation, 2 runs (18 atoms): 9.4 min (15 k-points, 4 steps) and 25 min (50 k-points, 5 steps) on 16 vCPUs (AMD EPYC).", "VASP, r²SCAN single point with band energies (18 atoms, 24 k-points, bands at 83 k-points): 18 min on 16 vCPUs (AMD EPYC).", "Together these used 15 vCPU-hours."]}}